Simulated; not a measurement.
{"formula": "MoTe2", "space_group": "P6_3/mmc", "property": "point defect", "of": {"defect": "Mo vacancy"}, "method": {"name": "HSE06 supercell at one k-point, with the atoms relaxed from where r²SCAN+rVV10 left them after a search in PBEsol, and corrected for its size, with r²SCAN+rVV10's changes of energy in a larger supercell of 114 atoms", "program": "VASP 6.6.1, with our DFT code for the band gap and the permittivities, and pydefect 0.10.1 for the correction", "known_error": "This sort of defect wasn't checked systematically, but donors' levels deeper than 0.1 eV were 0.3 eV from measured ones on average, and anion vacancies' 0.5 eV; those tests had no larger supercell and no relaxation in the hybrid."}, "notes": ["Charges from +2 to −4 were calculated, in a supercell of 54 atoms whose images lie 10.6 Å apart. There, at one mean-value k-point, away from Γ, VASP relaxed 42 defect structures with PBEsol, and then, with r²SCAN+rVV10, the best at each charge that the defect held. A relaxation stops, often at its first step in the second functional, once it is predicted to gain under 4 meV more in the first or 8 meV in the second, and that gain is counted. One that runs out of steps may have up to 50 meV left. The size correction (after Kumagai and Oba) uses a static permittivity of 9 to 20 by axis.", "The remaining notes are on the crystal's structure and ground state.", "Without spin–orbit coupling, a narrow gap in r²SCAN+rVV10 of a compound of Sb, Te, Hg or Tl can be too wide as well as too narrow."], "structure": {"cell": {"a": 3.542, "c": 14.18}, "sites": [["Mo", "2c", "1/3", "2/3", 0.25], ["Te", "4f", "1/3", "2/3", 0.6234]], "relaxed_in": "r²SCAN+rVV10", "starting_structure": "a measured one from the Crystallography Open Database"}, "values": {"host_band_gap_eV": 1.21, "stable_charges": null, "transition_levels": [{"charges": "+1/0", "above_valence_band_eV": null, "below_conduction_band_eV": null}, {"charges": "0/-1", "above_valence_band_eV": null, "below_conduction_band_eV": null}, {"charges": "-1/-2", "above_valence_band_eV": null, "below_conduction_band_eV": null}, {"charges": "-2/-4", "above_valence_band_eV": null, "below_conduction_band_eV": null}]}, "ground_state": {"method": "r²SCAN+rVV10", "program": "our DFT code", "energy_above_hull_meV_per_atom": 0, "magnetic_order": "none"}, "notes_on_the_results": {"notes": ["VASP then relaxed the perfect cell and seven of the defect's structures in HSE06, on the same lattice but without dispersion forces. The perfect cell's atoms moved by up to 0.02 Å, which gained 0.18 eV, and the defect's structures were given the same moves beforehand. The valence-band top is the perfect cell's highest level, moved by r²SCAN's step from its k-point to the true top. The gap of 1.21 eV is HSE06's by our DFT code on r²SCAN's structure, plus the 0.02 eV by which relaxing widened it at the cell's k-point. These values leave out spin–orbit coupling, which narrows the ground state's gap by 0.02 eV.", "With r²SCAN+rVV10, VASP also relaxed the states that are stable or nearly so in a larger supercell, of 114 atoms whose images lie 15.4 Å apart, and corrected them likewise. That changed their energies by +0.62 eV at +2, +0.31 eV at +1, +0.21 eV at 0, +0.24 eV at −1, +0.22 eV at −2, +0.28 eV at −3 and +0.41 eV at −4. HSE06 wasn't run in that cell, and its energies at those charges are given the same changes.", "As the Fermi level rises through the gap, the defect's charge seems to go from +1 to 0, then −1, then −2, then −4. (+1/0) isn't settled, and came out 0.18 eV above the valence-band top and 1.03 eV below the conduction-band bottom. (0/−1) isn't settled, and came out 0.66 eV above the valence-band top and 0.55 eV below the conduction-band bottom. (−1/−2) isn't settled, and came out 0.96 eV above the valence-band top and 0.25 eV below the conduction-band bottom. (−2/−4) isn't settled, and came out 1.13 eV above the valence-band top and 0.08 eV below the conduction-band bottom. It takes more than one electron at once (negative U), and there the charge −3 lies 0.16 eV higher.", "Counting from the valence-band top, the study from r²SCAN+rVV10's energies, in HSE06's gap of 1.19 eV on r²SCAN's structure, has (+1/0) at 0.26 eV; (0/−1) at 0.71 eV; (−1/−2) at 0.92 eV.", "At a charge of −4, with two unpaired electrons, its 6 nearest Te (at first 2.70 Å away) move by up to 0.3 Å inwards. At a charge of −2, with two unpaired electrons and 89% of the atoms' spin on seven Mo, its 6 nearest Te (at first 2.70 Å away) move by up to 0.4 Å inwards. At a charge of −1, with three unpaired electrons and 79% of the atoms' spin on seven Mo, its 6 nearest Te (at first 2.70 Å away) move by 0.1 to 0.3 Å inwards. At a charge of 0, with four unpaired electrons and 75% of the atoms' spin on seven Mo, its 6 nearest Te (at first 2.70 Å away) move by up to 0.3 Å inwards. At a charge of +1, with one unpaired electron and 56% of the atoms' spin on two Mo, its 6 nearest Te (at first 2.70 Å away) move about 0.2 Å inwards.", "The defect's own relaxation in HSE06 gained 0.02 eV at +2, 0.02 eV at +1, 0.01 eV at 0, 0.03 eV at −1, 0.02 eV at −2, 0.03 eV at −3 and 0.14 eV at −4.", "The following capture's numbers are only for information, and aren't settled, since its level isn't. At a charge of −1 the defect can capture a hole from the valence-band top, which frees 0.66 eV. The atoms then move, by 2.0 amu^½ Å in mass-weighted distance, and give 0.08 eV to phonons, so the emission peaks at 0.58 eV. They relax too little within the cell for the phonons' energy to be told from noise, but by a classical estimate the band is 0.15 eV wide at half its height at 300 K. As it came, that energy is 17 meV, for a Huang–Rhys factor of 4.6, which is only for information. The two states' parabolas cross 1.1 eV up, which is the classical barrier to capture without light. Any error in HSE06's gap passes into these energies.", "At a charge of −2 or above, the vacancy's holes can bond the anions around it in many ways. So further starting structures brought those anions together, or moved one towards the empty site. The most promising new structures, if any, were also relaxed in r²SCAN+rVV10, and count where it finds them clearly lower. A still lower one isn't ruled out. At a charge of −4 the host's own atoms have taken moments in the hybrid, which the runs without spin lack. That can make it far too stable, so these levels and energies can't be trusted. That near the conduction-band bottom, and at so high a charge, (−1/−2) and (−2/−4) may not lie in the gap at all, given the error of the correction for the cell's size.", "Each charge's spin was chosen at a k-point that splits degenerate levels, and in PBEsol unless another came close there, so a higher one may be the true one. At a charge of +2 the larger supercell changed the energy by far more than is usual, so the two cells may have relaxed to different structures, and the energies and levels there are less sure."]}, "run_times": {"this_property": ["Our DFT code, r²SCAN single point, 2 runs (6 atoms): 9 s (363 k-points) and 11 s (98 k-points) on 4 vCPUs.", "Our DFT code, r²SCAN single point with band energies, 3 runs (6 atoms): from 5 s (243 k-points, bands at 14 k-points) to 10 s (243 k-points, bands at 91 k-points) on 4 vCPUs, summing to 21 s.", "Our DFT code, HSE06 single point with band energies (6 atoms, 128 k-points, bands at 3 k-points): 39 s on 16 vCPUs (AMD EPYC).", "Our DFT code, HSE06 single point (6 atoms, 128 k-points): 21 s on 16 vCPUs (AMD EPYC).", "Our DFT code, r²SCAN DFPT Γ-point phonons, permittivity and Born charges with their ground state (6 atoms, 243 k-points, further k-points of its own for the field's response): 24 s on 16 vCPUs (AMD EPYC).", "pydefect, finite-size charge corrections, 50 runs: 2 to 5 s each on 4 vCPUs, summing to 2.1 min.", "Its runs, timed or not, include those on the perfect crystal, and the semilocal search for the defect's structures."]}}